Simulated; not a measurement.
{"formula": "As2Se2S", "space_group": "C2/m", "property": "point defect", "of": {"defect": "S on Se's site", "site": ["Se", "4i", 0.2672, 0, 0.3302]}, "method": {"name": "HSE06 supercell at one k-point, with the atoms held where r²SCAN+rVV10 left them after a search in PBEsol, and corrected for its size", "program": "VASP 6.6.1, with our DFT code for the band gap and the permittivities, and pydefect 0.10.1 for the correction", "known_error": "This sort of defect wasn't checked systematically, but donors' levels deeper than 0.1 eV were 0.3 eV from measured ones on average, and anion vacancies' 0.5 eV."}, "notes": ["Charges from +2 to −2 were calculated, in a supercell of 50 atoms whose images lie 9.5 Å apart. There, at one mean-value k-point, away from Γ, VASP relaxed 18 defect structures with PBEsol, and then, with r²SCAN+rVV10, the best at each charge that the defect held. A relaxation stops, often at its first step in the second functional, once it is predicted to gain under 4 meV more in the first or 8 meV in the second, and that gain is counted. One that runs out of steps may have up to 50 meV left. The size correction (after Kumagai and Oba) uses a static permittivity of 11 to 180 by axis. Of two sites it is on the one that is lowest at a charge of 0, by 0.00 eV in PBEsol. Its other charges were started only there, and on another site its levels may differ.", "An electron that might trap itself beside it wasn't sought. Only the nearest neighbours are listed, so longer bonds may be left out."], "caution": "The crystal's structure or ground state is in some doubt; see the notes after the results.", "values": {"host_band_gap_eV": 1.11, "stable_charges": [0, -2], "transition_levels": [{"charges": "0/-2", "above_valence_band_eV": 0.78, "below_conduction_band_eV": 0.33}]}, "structure": {"cell": {"a": 13.73, "b": 3.672, "c": 9.455, "beta": 95.85}, "sites": [["As", "4i", 0.1076, 0, 0.4223], ["As", "4i", 0.2938, 0, 0.8689], ["Se", "4i", 0.2672, 0, 0.3302], ["Se", "4i", 0.4758, 0, 0.7204], ["S", "4i", 0.1431, 0, 0.9568]], "relaxed_in": "r²SCAN+rVV10", "starting_structure": "a calculated one, made by putting other elements into a structure from the Materials Project or the Crystallography Open Database and relaxing it with the learned potential PET-OMat"}, "ground_state": {"method": "r²SCAN+rVV10", "program": "our DFT code", "energy_above_hull_meV_per_atom": 36, "magnetic_order": "none"}, "notes_on_the_results": {"notes": ["VASP then ran HSE06 on three of the defect's structures and on the perfect cell, with the atoms held. Those are the states that were stable in r²SCAN or might become so, and the hybrid hasn't tested any other charge. The valence-band top is the perfect cell's highest level, moved by r²SCAN's step from its k-point to the true top, and the gap of 1.1 eV is HSE06's by our DFT code.", "As the Fermi level rises through the gap, the defect's charge goes from 0 to −2. (0/−2) lies 0.78 eV above the valence-band top and 0.33 eV below the conduction-band bottom. It takes more than one electron at once (negative U), and there the charge −1 lies 0.43 eV higher. No positive state was found to be stable in the gap.", "Counting from the valence-band top, the study from r²SCAN+rVV10's energies, in the same gap, has (0/−2) at 0.76 eV.", "At a charge of 0, it has 3 As at 2.26 to 2.65 Å, where Se had 3 As at 2.44 to 2.70 Å. At a charge of −2, it has 2 As at 2.31 Å, where Se had 3 As at 2.44 to 2.70 Å (of which 1 As is now 3.19 Å away), and lies 0.3 Å off the site.", "The remaining notes are on the crystal's structure and ground state.", "Another structure of this formula, one from our own calculations in space group P1, whose strongest bonds, judged by their lengths, form layers, lies 34 meV per atom below the crystal.", "At its size, the gap in r²SCAN+rVV10 is typically 20 to 40% too narrow, by our tests, and can be under half the real one."]}, "run_times": {"this_property": ["Our DFT code, r²SCAN single point, 2 runs (10 atoms): 9 s (40 k-points) and 16 s (160 k-points) on 4 vCPUs (AMD EPYC).", "Our DFT code, r²SCAN single point with band energies (10 atoms, 108 k-points, bands at 159 k-points): 14 s on 16 vCPUs (AMD EPYC).", "Our DFT code, r²SCAN single point with band energies, 4 runs (10 atoms): from 14 s (108 k-points, bands at 20 k-points) to 19 s (96 k-points, bands at 4 k-points) on 4 vCPUs (AMD EPYC), summing to 66 s.", "Our DFT code, HSE06 single point with band energies (10 atoms, 81 k-points, bands at 10 k-points): 3.9 min on 16 vCPUs (AMD EPYC).", "Our DFT code, r²SCAN DFPT Γ-point phonons, permittivity and Born charges with their ground state (10 atoms, 108 k-points, 525-point k-mesh for the density and further k-points of its own for the field's response): 4.3 min on 16 vCPUs (AMD EPYC).", "Our DFT code, r²SCAN DFPT Γ-point phonons with their ground state (10 atoms, 432 k-points): 2.0 min on 16 vCPUs (AMD EPYC).", "pydefect, finite-size charge corrections, 19 runs: 2 to 4 s each on 4 vCPUs, summing to 68 s.", "Its runs, timed or not, include those on the perfect crystal, and the semilocal search for the defect's structures."]}}